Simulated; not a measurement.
{"formula": "CuRu2(P2O7)2", "space_group": "P-1", "property": "Mössbauer parameters", "of": {"nucleus": "99Ru"}, "method": {"name": "r²SCAN", "program": "dft", "known_error": "In our tests its isomer shifts missed 11 measured ones by 0.06 mm/s on average, of a range of 1.9."}, "notes": ["The parameters are for atoms at rest. Velocities are for the γ ray of 89.4 keV. The coupling is eQVzz, for the excited level's tabulated quadrupole moment Q of +231 mb (Stone, IAEA, INDC(NDS)-0833, 2021). A site's number counts its element's sites in the structure's order.", "The hyperfine field rests on the calculated magnetic order, leaves out its orbital and dipolar parts, which can be as large, and isn't given as a value. In our tests on two oxides, with parallel spins, it was 0.9 and 2.9 times the measured one.", "The isomer shift is against Ru metal, from the density at the nucleus by a straight line that is fitted to the measured shifts of 11 sites. Four of those are complex ions, which we calculated in salts of our own choice. We haven't compared this nucleus's calculated couplings with measured ones.", "The gradients are those of the magnetic state, whose order, uneven filling of the orbitals or slight distortion can give a site a gradient or an asymmetry that the structure's symmetry forbids.", "The gradient at Ru depends on how its open d shell is filled, which spin–orbit coupling, left out here, can change. In our tests on four salts of Fe with nearly degenerate d orbitals, the splittings were mostly 1.6 to 3 times too large.", "The remaining notes are on the crystal's structure and ground state.", "r²SCAN binds monovalent Cu in oxides too weakly against divalent Cu and the metal, by about 0.1 eV for each Cu atom in our test against measurement. So it makes Cu₂O unstable against CuO and Cu, though the real one is stable.", "Without a U, r²SCAN can turn an insulating oxide or halide with moments into a metal.", "r²SCAN can give a metal moments that are too large, or that the real one lacks, and can choose the wrong order."], "caution": "The crystal's structure or ground state is in some doubt; see the notes after the results.", "values": {"sites": {"Ru1": {"isomer_shift_mm_per_s": -0.44, "quadrupole_coupling_mm_per_s": 1.22, "Vzz_1e21_V_per_m2": 15.8, "asymmetry": 0.55, "Vzz_axis": "towards a neighbouring O", "contact_hyperfine_field_T": null}, "Ru2": {"isomer_shift_mm_per_s": -0.61, "quadrupole_coupling_mm_per_s": -1.03, "Vzz_1e21_V_per_m2": -13.3, "asymmetry": 0.38, "Vzz_axis": "at 76° to its shortest bond (to O)", "contact_hyperfine_field_T": null}}, "mean_isomer_shift_mm_per_s": -0.53}, "structure": {"cell": {"a": 4.82, "b": 6.767, "c": 8.178, "alpha": 92.75, "beta": 92.12, "gamma": 107.6}, "sites": [["Cu", "1a", 0, 0, 0], ["Ru", "1b", 0, 0, 0.5], ["Ru", "1e", 0.5, 0.5, 0], ["P", "2i", 0.0363, 0.66, 0.7695], ["P", "2i", 0.3833, 0.7471, 0.3134], ["O", "2i", 0.1467, 0.8473, 0.6707], ["O", "2i", 0.1241, 0.2858, 0.0804], ["O", "2i", 0.1772, 0.8804, 0.3216], ["O", "2i", 0.1961, 0.5125, 0.343], ["O", "2i", 0.2802, 0.5753, 0.817], ["O", "2i", 0.3839, 0.2151, 0.5496], ["O", "2i", 0.4869, 0.751, 0.1389]], "relaxed_in": "r²SCAN", "starting_structure": "a calculated one from the Materials Project"}, "ground_state": {"method": "r²SCAN", "program": "dft", "energy_above_hull_meV_per_atom": 18, "magnetic_order": "ferromagnetic"}, "notes_on_the_results": {"notes": ["At Ru1 the calculation gives a contact hyperfine field of −30.3 T, counted as positive along the crystal's net spin moment.", "At Ru2 the calculation gives a contact hyperfine field of −24.6 T, counted as positive along the crystal's net spin moment.", "By Löwdin's projections, Ru1's d orbitals hold 6.16 electrons, and dxy + dx²−y² − (dxz + dyz)/2 − dz² is +0.50, with z along the axis of Vzz; Ru2's d orbitals hold 6.33 electrons, and dxy + dx²−y² − (dxz + dyz)/2 − dz² is −0.64, with z along the axis of Vzz. These counts move charge from anions to cations, so they compare only between sites with like neighbours, and to about 0.03 electron. A positive imbalance makes Vzz more positive, but uneven p orbitals, which aren't counted, often outweigh it.", "The remaining notes are on the crystal's structure and ground state.", "The ground state's Fermi level lies about 0.8 eV below a gap of about 0.8 eV, with 3 holes between them for every 21 atoms.", "The ground state leaves out spin–orbit coupling, which is strong on Ru, and can change or remove the moments, and with them the order and any gap."]}, "run_times": {"this_property": ["r²SCAN single point with electric field gradients, 2 runs (21 atoms, spin-polarised): 2.0 min (378 k-points) and 5.9 min (780 k-points) on 16 vCPUs (AMD EPYC).", "r²SCAN single point (21 atoms, 480 k-points, spin-polarised): 3.1 min on 16 vCPUs (AMD EPYC).", "Together these used 2.9 vCPU-hours."]}}